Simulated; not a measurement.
{"series": "Capture at the (-2/-3) level of Be_Si in 4H-SiC, alone and with a neighbouring defect", "what_changes": "the neighbour", "about": "These values are gathered from the members' own records, and the series may have further members that aren't given here. A pair of members is compared in the methods that have both. The methods disagree on it if two put it in opposite orders, each by more than any stated margin, and it's otherwise too close to tell if one is within that margin. Signs are counted likewise. A percentage is null where the mean size is within the margin. Agreement between methods doesn't show that they're right.", "quantities": [{"quantity": "the level above the valence band, in eV", "methods_and_checks": ["DFT, in supercells of 120 to 224 sites, with the screened hybrid HSE06, r²SCAN with 1/ε∞ of exact exchange (DD-r²SCAN), the middle-range hybrid HISS and plain r²SCAN. Each has its own band edges and its own curves, along the line between the two charges' minima. A small v is a vacancy. HSE06's levels passed their lab check, missing 55 measured ones, mostly in Si, Ge and GaN, by 0.13 eV on average (10% of the gap), while HISS's and r²SCAN's failed it. HSE06's differences within a host missed by 0.14 eV, nearly their own mean size, its only three in oxides were about 0.4 eV too shallow, and no gate oxide or silicon nitride was checked."], "members": [{"member": "Be_Si–Be_Si", "note": "It lies on the hexagonal site of Si and the hexagonal site of Si. Its own record has further notes.", "HSE06": 1.65, "HISS": 1.8, "r²SCAN": 1.3}, {"member": "B_C–Be_Si", "note": "It lies on the hexagonal site of Si and the quasi-cubic site of C. Its own record has further notes. It's outside the gap in r²SCAN.", "HSE06": 3.0, "DD-r²SCAN": 3.21, "HISS": 3.44, "r²SCAN": 2.64}, {"member": "B_Si–Be_Si", "note": "It lies on the hexagonal site of Si and the hexagonal site of Si. Its own record has further notes.", "HSE06": 2.02, "DD-r²SCAN": 2.21, "HISS": 2.42, "r²SCAN": 1.67}, {"member": "Be_Si–Mg_Si", "note": "It lies on the quasi-cubic site of Si and the quasi-cubic site of Si. Its own record has further notes.", "HSE06": 1.55, "DD-r²SCAN": 1.65, "HISS": 1.63, "r²SCAN": 1.24}, {"member": "Al_Si–Be_Si", "note": "It lies on the hexagonal site of Si and the quasi-cubic site of Si. Its own record has further notes.", "HSE06": 1.69, "HISS": 2.05, "r²SCAN": 1.36}, {"member": "Be_Si–Sc_Si", "note": "It lies on the hexagonal site of Si and the quasi-cubic site of Si. Its own record has further notes.", "HSE06": 2.04, "DD-r²SCAN": 2.21, "HISS": 2.35, "r²SCAN": 1.72}, {"member": "Be_Si–Ga_Si", "note": "It lies on the hexagonal site of Si and the hexagonal site of Si. Its own record has further notes.", "HSE06": 1.77, "DD-r²SCAN": 1.95, "HISS": 2.13}]}, {"quantity": "the mean of the two charges' relaxation energies, in eV", "methods_and_checks": ["DFT, in supercells of 120 to 224 sites, with the screened hybrid HSE06, r²SCAN with 1/ε∞ of exact exchange (DD-r²SCAN), the middle-range hybrid HISS and plain r²SCAN. Each has its own band edges and its own curves, along the line between the two charges' minima. A small v is a vacancy. These missed their lab check: 20 in HSE06, mostly in GaN, were too large by 0.17 eV on average (53% of their mean), as an offset and not a factor, though changes within a host were good to 28%."], "members": [{"member": "Be_Si–Be_Si", "note": "It lies on the hexagonal site of Si and the hexagonal site of Si. Its own record has further notes.", "HSE06": 0.53, "DD-r²SCAN": 0.53, "r²SCAN": 0.37}, {"member": "B_C–Be_Si", "note": "It lies on the hexagonal site of Si and the quasi-cubic site of C. Its own record has further notes.", "HSE06": 0.5, "DD-r²SCAN": 0.52, "HISS": 0.56, "r²SCAN": 0.48}, {"member": "B_Si–Be_Si", "note": "It lies on the hexagonal site of Si and the hexagonal site of Si. Its own record has further notes.", "DD-r²SCAN": 0.78, "HISS": 0.89, "r²SCAN": 0.65}, {"member": "Be_Si–Mg_Si", "note": "It lies on the quasi-cubic site of Si and the quasi-cubic site of Si. Its own record has further notes.", "HSE06": 0.51, "DD-r²SCAN": 0.44, "HISS": 0.77, "r²SCAN": 0.27}, {"member": "Al_Si–Be_Si", "note": "It lies on the hexagonal site of Si and the quasi-cubic site of Si. Its own record has further notes.", "HSE06": 0.58, "DD-r²SCAN": 0.63, "HISS": 0.76, "r²SCAN": 0.47}, {"member": "Be_Si–Sc_Si", "note": "It lies on the hexagonal site of Si and the quasi-cubic site of Si. Its own record has further notes.", "DD-r²SCAN": 0.44, "HISS": 0.5, "r²SCAN": 0.37}, {"member": "Be_Si–Ga_Si", "note": "It lies on the hexagonal site of Si and the hexagonal site of Si. Its own record has further notes.", "HSE06": 0.53, "DD-r²SCAN": 0.59, "HISS": 0.73}]}, {"quantity": "the classical barrier to capturing an electron, in eV, where the level is in the gap and the curves give one under 2.5", "methods_and_checks": ["DFT, in supercells of 120 to 224 sites, with the screened hybrid HSE06, r²SCAN with 1/ε∞ of exact exchange (DD-r²SCAN), the middle-range hybrid HISS and plain r²SCAN. Each has its own band edges and its own curves, along the line between the two charges' minima. A small v is a vacancy. These missed their lab check: half of 16 in HSE06 were 0.12 to 2.3 eV where the measured activation energy is under 0.09, so a high one doesn't show that the real capture is slow."], "members": [{"member": "Be_Si–Be_Si", "note": "It lies on the hexagonal site of Si and the hexagonal site of Si. Its own record has further notes."}, {"member": "B_C–Be_Si", "note": "It lies on the hexagonal site of Si and the quasi-cubic site of C. Its own record has further notes.", "HSE06": 0.07, "DD-r²SCAN": 0.03, "HISS": 0.05}, {"member": "B_Si–Be_Si", "note": "It lies on the hexagonal site of Si and the hexagonal site of Si. Its own record has further notes.", "HSE06": 0.03, "DD-r²SCAN": 0.06, "HISS": 0.03, "r²SCAN": 0.01}, {"member": "Be_Si–Mg_Si", "note": "It lies on the quasi-cubic site of Si and the quasi-cubic site of Si. Its own record has further notes."}, {"member": "Al_Si–Be_Si", "note": "It lies on the hexagonal site of Si and the quasi-cubic site of Si. Its own record has further notes."}, {"member": "Be_Si–Sc_Si", "note": "It lies on the hexagonal site of Si and the quasi-cubic site of Si. Its own record has further notes."}, {"member": "Be_Si–Ga_Si", "note": "It lies on the hexagonal site of Si and the hexagonal site of Si. Its own record has further notes."}]}, {"quantity": "the classical barrier to capturing a hole, in eV, where the level is in the gap and the curves give one under 2.5", "methods_and_checks": ["DFT, in supercells of 120 to 224 sites, with the screened hybrid HSE06, r²SCAN with 1/ε∞ of exact exchange (DD-r²SCAN), the middle-range hybrid HISS and plain r²SCAN. Each has its own band edges and its own curves, along the line between the two charges' minima. A small v is a vacancy. These missed their lab check: half of 16 in HSE06 were 0.12 to 2.3 eV where the measured activation energy is under 0.09, so a high one doesn't show that the real capture is slow."], "members": [{"member": "Be_Si–Be_Si", "note": "It lies on the hexagonal site of Si and the hexagonal site of Si. Its own record has further notes. HSE06's is not found, as the level stops moving. DD-r²SCAN's rests on an extended curve."}, {"member": "B_C–Be_Si", "note": "It lies on the hexagonal site of Si and the quasi-cubic site of C. Its own record has further notes. HSE06's is over 2.5."}, {"member": "B_Si–Be_Si", "note": "It lies on the hexagonal site of Si and the hexagonal site of Si. Its own record has further notes. HSE06's, DD-r²SCAN's, HISS's and r²SCAN's rest on an extended curve."}, {"member": "Be_Si–Mg_Si", "note": "It lies on the quasi-cubic site of Si and the quasi-cubic site of Si. Its own record has further notes. HSE06's is not found, as the level stops moving. DD-r²SCAN's rests on an extended curve."}, {"member": "Al_Si–Be_Si", "note": "It lies on the hexagonal site of Si and the quasi-cubic site of Si. Its own record has further notes. HSE06's is 0.9 to 2.2, by where the extension begins. In HSE06 the range of the hole's barrier includes an extension from a point at which two orbitals seem to mix, which tends to be too high."}, {"member": "Be_Si–Sc_Si", "note": "It lies on the hexagonal site of Si and the quasi-cubic site of Si. Its own record has further notes. HSE06's is not found, as too few points count."}, {"member": "Be_Si–Ga_Si", "note": "It lies on the hexagonal site of Si and the hexagonal site of Si. Its own record has further notes. HSE06's is not found, as the level stops moving."}]}]}